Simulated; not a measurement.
{"formula": "Cu3Al", "space_group": "Fm-3m", "property": "surface energy and work function", "of": {"face": "(1 0 0)", "termination": "half a plane of Cu, with CuAl at 1.45 Å beneath it as cut"}, "method": {"name": "r²SCAN on a slab", "program": "dft", "known_error": "In our r²SCAN tests, work functions were 0.2 eV too low on average and up to 0.7 (37 faces of 16 crystals), and five elements' mean surface energies within 21% of measurement; compounds' are untested."}, "notes": ["The surface stress is rough: in our test on one face of a metal, it went from 0.8 to 1.9 N/m with the mesh and the thickness.", "The cut leaves half of one plane on each side, and a face that ends in a whole plane can have very different values.", "The cut breaks 47.9 Cu–Cu (2.50 to 2.89 Å) and 35.9 Cu–Al (2.50 to 2.89 Å) bonds per nm², for the two new faces together.", "The slab is bare and stoichiometric. A learned potential (PET-OMat) chose its cut and starting positions, from which r²SCAN relaxed it. A reconstruction may have been missed, and no other thickness was tried.", "The remaining notes are on the crystal's structure and ground state.", "A real form can lie above another if it is made at high pressure or temperature. DFT can also misrank two forms, as r²SCAN puts rutile above anatase, and hcp Co above bcc."], "structure": {"cell": {"a": 5.781}, "sites": [["Cu", "4a", 0, 0, 0], ["Cu", "8c", 0.25, 0.25, 0.25], ["Al", "4b", 0.5, 0.5, 0.5]], "relaxed_in": "r²SCAN", "starting_structure": "a calculated one from the Materials Project", "slab": {"atoms": 40, "thickness_A": 14.5, "surface_cell": {"a": 4.09, "b": 8.18, "gamma": 90.0}}}, "values": {"surface_energy_J_per_m2": 1.85, "work_function_eV": 4.55, "tensile_surface_stress_averaged_over_directions_N_per_m": 0.7, "outer_atoms_move_out_from_slab_middle_A": {"Cu": -0.27}}, "ground_state": {"method": "r²SCAN", "program": "dft", "energy_above_hull_meV_per_atom": 17, "magnetic_order": "none"}, "notes_on_the_results": {"notes": ["Another cut of this face gives 1.85 J/m², as the mean of its two sides.", "The remaining notes are on the crystal's structure and ground state.", "The crystal lies 17 meV per atom above another structure of this formula, one from the Materials Project in space group Pmmn."]}, "run_times": {"this_property": ["The learned potential PET-OMat, first guess at the structure, which DFT may not use (4 atoms): 6 s on 4 vCPUs (Intel Xeon).", "The learned potential PET-OMat, screening and relaxations of candidate slabs, 3 runs (at most 112 atoms): from 27 s (1 face) to 2.1 min (7 faces) on 16 vCPUs, summing to 3.1 min.", "r²SCAN relaxation in a fixed cell, 5 runs (cell with vacuum): from 32 s (20 atoms, 81 k-points, 4 steps) to 2.9 min (40 atoms, 54 k-points, 4 steps) on 16 vCPUs (AMD EPYC), summing to 8.2 min.", "r²SCAN single point, 7 runs: from 26 s (8 atoms, 2,240 k-points) to 80 s (40 atoms, 112 k-points, cell with vacuum) on 16 vCPUs, summing to 5.4 min.", "r²SCAN single point, 3 runs (4 atoms): from 32 s (3,920 k-points) to 62 s (4,480 k-points) on 4 vCPUs (AMD EPYC), summing to 2.1 min.", "Together these used 4.6 vCPU-hours.", "These runs were for 5 cuts of its faces together."]}}